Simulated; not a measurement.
{"subject": "Segregation of Ti in place of Si to the (101) twin boundary of TiSi2 (C54)", "series": ["Guests in place of Si at the (101) twin boundary of TiSi2 (C54), in which the guest changes", "Ti in place of Si at the grain boundaries of TiSi2 (C54), in which the boundary changes"], "method": "Plane-wave PAW r²SCAN in our DFT code, at a cutoff of 360 eV, with no spin–orbit coupling, zero-point energy or entropy. The periodic cell has 168 sites and one guest for every 0.80 nm² of the boundary, 9.6 Å from its images. Its size is fixed, and its second boundary, whose atoms are held, is 14.5 Å away. The learned potential PET-MAD proposed forms at the boundary from 36 starts. r²SCAN relaxed 4 of those forms, mostly the likeliest to be lowest. The perfect crystal, in a cell of 96 sites, was searched likewise. A guest beside a vacancy wasn't tried, and a large one may lie lower there. Relaxations ran to 0.015 eV/Å, looser than the program's default, on 6 k-points with a Gaussian smearing of 0.25 eV. Each energy is a single point on 24 k-points, at a smearing of 0.15 eV, with a search for lower electronic states, extrapolated to no smearing. In those the program solves a few k-points and interpolates to the rest, which isn't its default, and the search's trials take a coarser mesh. The other cells' meshes are about as dense. The other methods are such single points on r²SCAN's lowest structures, scaled to their own volume of TiSi2: PBEsol (330 eV, lengths × 0.996) and RPBE (330 eV, lengths × 1.0114). Neighbours are an element's atoms up to 1.25 times as far as its nearest. A segregation energy is a form's energy less that of the guest's lowest form in the perfect crystal, so a negative one means that the boundary binds it. Whether the guest would dissolve or precipitate isn't tested.", "known_errors": "In our tests on 6 cases in conducting compounds, twice the area moved the lowest segregation energy by 0.03 eV on average (3% of the mean size, and at most 0.05 eV), and the change in the work of separation by 0.02 eV on average (2% of the mean size, and at most 0.03 eV). Harder searches on other potentials found a form over 0.05 eV lower, in the bulk or at the boundary, in 1 of 20 random cases, and on the faces in 1 of 20. The wider cells were of NiAl, RuAl and TiN, the searches were in those, ZrN and TaN, and neither had a silicide or an antisite.", "lab_check": "Too few measurements could be compared to pass or fail our segregation energies in conducting compounds. Against the only one, a loosely measured free energy in NiAl, r²SCAN bound the guest too strongly, by 438% of the measured size.", "clean_boundary": {"method": "r²SCAN", "crystal": "C54", "disorientation_deg": 58.59, "energy_J_m2": 0.306, "excess_volume_A": -0.12, "work_of_separation_J_m2": 3.55, "roomiest_hole_radius_A": 1.76, "roomiest_hole_radius_in_the_bulk_A": 1.74, "repeat_in_coincidence_cells": 1, "found_by": "A search of 928 trials on interatomic potentials, ranked by the learned PET-MAD, varied the grains' slide, the boundary's number of atoms and its repeat, at the crystal's composition. r²SCAN relaxed the lowest candidates, and this is the lowest of those that ended soundly, or the simplest that ties with it."}, "in_the_perfect_crystal": [{"form": "in place of Si", "r²SCAN": {"site_without_the_guest": {"neighbours": "5 Si at a mean 2.66 Å and 5 Ti at a mean 2.67 Å", "Voronoi_volume_A3": 13.9}, "guest_to_neighbours_A": {"Si": [2.6, 2.61, 2.71, 2.71, 2.74, 3.05, 3.05, 3.19, 3.19], "Ti": [2.62, 2.62, 2.77, 2.82, 2.83]}, "guest_Voronoi_volume_A3": 14.4, "largest_move_of_the_host_A": 0.1, "guest_Bader_charge_e": 1.01, "guest_Hirshfeld_moment_muB": 0.0}, "PBEsol": {"guest_Hirshfeld_moment_muB": 0.0}, "RPBE": {"guest_Hirshfeld_moment_muB": 0.0}}], "at_the_boundary": [{"form": "in place of Si, on the plane", "such_places_per_nm2": 4.98, "r²SCAN": {"site_without_the_guest": {"neighbours": "5 Ti at a mean 2.61 Å and 6 Si at a mean 2.72 Å", "Voronoi_volume_A3": 13.6}, "guest_to_neighbours_A": {"Si": [2.52, 2.61, 2.61, 2.73, 2.81, 2.85], "Ti": [2.67, 2.67, 2.77, 2.77, 2.81]}, "guest_Voronoi_volume_A3": 14.5, "largest_move_of_the_host_A": 0.24, "guest_Bader_charge_e": 0.96, "guest_Hirshfeld_moment_muB": 0.0, "segregation_energy_eV": -0.68}, "PBEsol": {"guest_Hirshfeld_moment_muB": 0.0}, "RPBE": {"guest_Hirshfeld_moment_muB": 0.0}}, {"form": "in place of Si, 2.0 Å from the plane", "such_places_per_nm2": 9.95, "r²SCAN": {"site_without_the_guest": {"neighbours": "5 Si at a mean 2.62 Å and 5 Ti at a mean 2.67 Å", "Voronoi_volume_A3": 13.7}, "guest_to_neighbours_A": {"Si": [2.56, 2.61, 2.62, 2.64, 2.73, 2.94, 3.16, 3.18], "Ti": [2.61, 2.62, 2.77, 2.77, 2.88]}, "guest_Voronoi_volume_A3": 14.1, "largest_move_of_the_host_A": 0.13, "guest_Bader_charge_e": 1.03, "guest_Hirshfeld_moment_muB": 0.0, "segregation_energy_eV": -0.5}}, {"form": "in place of Si, 2.1 Å from the plane", "such_places_per_nm2": 9.95, "r²SCAN": {"site_without_the_guest": {"neighbours": "6 Si at a mean 2.71 Å and 5 Ti at a mean 2.66 Å", "Voronoi_volume_A3": 13.7}, "guest_to_neighbours_A": {"Si": [2.57, 2.61, 2.66, 2.68, 2.73, 2.99, 3.06, 3.13, 3.21], "Ti": [2.61, 2.62, 2.77, 2.78, 2.84]}, "guest_Voronoi_volume_A3": 14.1, "largest_move_of_the_host_A": 0.13, "guest_Bader_charge_e": 1.03, "guest_Hirshfeld_moment_muB": 0.0, "segregation_energy_eV": -0.12}}, {"form": "in place of Si, on the plane", "such_places_per_nm2": 4.98, "r²SCAN": {"site_without_the_guest": {"neighbours": "8 Si at a mean 2.82 Å and 5 Ti at a mean 2.63 Å", "Voronoi_volume_A3": 13.6}, "guest_to_neighbours_A": {"Si": [2.58, 2.59, 2.7, 2.73, 2.73, 2.86, 3.05, 3.17, 3.17], "Ti": [2.6, 2.66, 2.75, 2.75, 2.84]}, "guest_Voronoi_volume_A3": 14.1, "largest_move_of_the_host_A": 0.18, "guest_Bader_charge_e": 0.99, "guest_Hirshfeld_moment_muB": 0.0, "segregation_energy_eV": -0.01}}], "lowest_form": {"segregation_energy_eV": {"r²SCAN": -0.68, "PBEsol": -0.64, "RPBE": -0.6}, "agreement": "The methods agree on the sign. In r²SCAN, PBEsol and RPBE the boundary binds the guest. They span 0.08 eV, or 12% of the largest.", "second_code": "On the same structures and the relaxations' k-points, VASP's r²SCAN differs from our DFT code's by +0.002 eV, or 0.3% of the value."}, "cohesion": {"method": "The cell is parted at the weakest cut that was found for the clean boundary (others may be as weak) by 13 Å of vacuum, with a dipole correction, and relaxed. The change in the work of separation is the guest's energy on the faces less that in its lowest form at the boundary (Rice and Wang's measure), so a positive one strengthens it and a negative one embrittles it. This is ideal brittle parting, with no plasticity, and it matters only as far as the guest gathers there. r²SCAN relaxed 4 of the potential's forms on the faces.", "lab_check": "Too few measurements could be compared to pass or fail our changes to cohesion in conducting compounds. r²SCAN had the right sign for 0 of 2 guests that mechanical tests find to strengthen NiAl's boundaries, or for 2 of 2 with the guest left where the cut finds it. No other compound was checked.", "doubts": ["Some of these results are doubtful; see the notes after them."], "with_the_guest_in_its_lowest_form_on_or_just_under_either_face": {"form": "in place of Si, in the outermost plane of a face that ends in Si and Ti", "r²SCAN": {"site_without_the_guest": {"neighbours": "5 Si at a mean 2.77 Å and 3 Ti at a mean 2.62 Å"}, "guest_off_that_site_A": 0.33, "guest_to_neighbours_A": {"Si": [2.55, 2.61, 2.65, 2.76, 2.81], "Ti": [2.64, 2.94, 2.94]}, "largest_move_of_the_host_A": 0.53, "guest_Bader_charge_e": 1.03, "guest_Hirshfeld_moment_muB": 0.59, "change_in_work_function_eV": -0.18, "segregation_energy_eV": -1.47}, "PBEsol": {"guest_Hirshfeld_moment_muB": 0.0}, "RPBE": {"guest_Hirshfeld_moment_muB": 0.03}, "change_in_work_of_separation_eV_per_guest": {"r²SCAN": -0.79, "PBEsol": -0.85, "RPBE": -0.74}, "at_this_coverage": {"r²SCAN": {"J_m2": -0.16, "percent_of_the_clean_work": -4.4}}, "agreement": "The methods agree on the sign. In r²SCAN, PBEsol and RPBE it lowers the work of separation of the boundary. They span 0.11 eV, or 13% of the largest."}, "with_the_guest_left_where_that_cut_finds_it": {"form": "in place of Si, in the outermost plane of a face that ends in Si and Ti", "r²SCAN": {"site_without_the_guest": {"neighbours": "4 Si at a mean 2.68 Å and 3 Ti at a mean 2.62 Å"}, "guest_off_that_site_A": 0.33, "guest_to_neighbours_A": {"Si": [2.55, 2.61, 2.65, 2.76, 2.82], "Ti": [2.64, 2.94, 2.94]}, "largest_move_of_the_host_A": 0.55, "guest_Bader_charge_e": 1.03, "guest_Hirshfeld_moment_muB": 0.55, "change_in_work_function_eV": -0.19, "segregation_energy_eV": -1.45}, "PBEsol": {"guest_Hirshfeld_moment_muB": 0.0}, "RPBE": {"guest_Hirshfeld_moment_muB": 0.03}, "change_in_work_of_separation_eV_per_guest": {"r²SCAN": -0.78, "PBEsol": -0.84, "RPBE": -0.72}, "at_this_coverage": {"r²SCAN": {"J_m2": -0.16, "percent_of_the_clean_work": -4.4}}, "agreement": "The methods agree on the sign. In r²SCAN, PBEsol and RPBE it lowers the work of this parting, which isn't the easiest. They span 0.12 eV, or 14% of the largest."}, "notes_on_the_results": {"doubts": ["The host's moves on the faces count from a stored cell, which moves by up to 0.6 Å with no guest.", "In r²SCAN, on the faces, the cell without the guest is magnetic, which may be an artefact."]}}, "structure": {"about": "The lowest form at the boundary, relaxed in r²SCAN, in Å, from the guest outwards. The boundary is normal to z.", "cell": [[8.228, 4.885, 0.0], [-8.228, 4.885, 0.0], [0.0, 0.0, 28.94]], "atoms": "Ti 0.00 0.00 0.00; Si 1.00 2.32 0.00; Si -1.38 0.67 2.11; Si -1.38 0.67 -2.11; Ti 1.44 0.78 2.10; Ti 1.44 0.78 -2.10; Si 0.78 -2.61 0.00; Ti -0.65 -1.75 -2.05; Ti -0.65 -1.75 2.05; Si 2.78 -0.42 0.00; Ti -2.77 -0.48 0.00; Si -2.07 1.96 0.00; Si 2.09 -1.68 -2.02; Si 2.09 -1.68 2.02; Si -2.03 -2.89 0.00; Ti -0.59 3.13 1.97; Ti -0.59 3.13 -1.97; Ti 3.54 2.02 0.00; Si 0.68 -0.55 4.14; Si 0.68 -0.55 -4.14; Si -3.41 -1.74 2.10; Si -3.41 -1.74 -2.10; Si 2.19 3.21 2.06; Si 2.19 3.21 -2.06; Si 0.09 1.90 4.13; Si 0.09 1.90 -4.13; Si -4.02 0.72 -2.08; Si -4.02 0.72 2.08; Si 0.01 4.64 0.00; Si -1.97 -0.58 4.17; Si -1.97 -0.58 -4.17; Si 4.22 0.71 2.07; Si 4.23 0.71 -2.07; Si 0.10 -2.99 -4.13; Si 0.10 -2.99 4.13; Ti -4.71 2.01 0.00; Ti -2.69 1.86 4.13; Ti -2.69 1.86 -4.13; Si 2.76 1.88 -4.15; Si 2.76 1.88 4.15; Si -5.39 -0.42 0.00; Ti 3.48 -0.57 -4.14; Ti 3.48 -0.57 4.14; Si 4.81 -1.74 -2.07; Si 4.81 -1.74 2.07; Ti 5.51 -0.47 0.00; Ti -2.68 -3.02 4.15; Ti -2.68 -3.02 -4.15; Si 2.76 -3.00 -4.13; Si 2.76 -3.00 4.13; Si 0.70 4.34 4.10; Si 0.70 4.34 -4.11; Ti -0.63 0.61 6.21; Ti -0.64 0.61 -6.21; Ti -4.74 -0.56 4.15; Ti -4.74 -0.56 -4.15; Si 2.15 0.61 6.22; Si 2.15 0.61 -6.22; Ti 1.43 -1.84 6.20; Ti 1.43 -1.84 -6.20; Si -1.34 -1.84 6.23; Si -1.34 -1.84 -6.23; Si -1.35 3.05 6.21; Si -1.35 3.05 -6.21; Ti 1.43 3.06 6.20; Ti 1.43 3.06 -6.20; Si -3.41 0.60 6.23; Si -3.41 0.60 -6.23; Ti -6.82 0.74 1.98; Ti -6.82 0.74 -1.98; Si 6.88 0.70 -2.04; Si 6.88 0.69 2.04; Si 6.27 -0.58 4.14; Si 6.27 -0.58 -4.14; Ti -0.63 -4.28 6.19; Ti -0.63 -4.28 -6.19; Si -4.02 -1.85 6.22; Si -4.02 -1.85 -6.22; Si 4.20 -1.85 6.22; Si 4.20 -1.85 -6.22; Si 4.82 0.59 -6.22; Si 4.82 0.59 6.22; Si 0.10 -0.66 8.28; Si 0.10 -0.66 -8.28; Si 0.70 1.78 8.28; Si 0.70 1.78 -8.28; Si -1.97 1.77 8.28; Si -1.97 1.77 -8.29; Si -6.08 0.61 6.21; Si -6.08 0.61 -6.21; Ti -2.68 -0.68 8.30; Ti -2.68 -0.68 -8.31; Si 2.77 -0.67 8.28; Si 2.77 -0.67 -8.28; Si 0.70 -3.11 8.28; Si 0.70 -3.10 -8.28; Si -1.97 -3.12 8.28; Si -1.97 -3.12 -8.29; Ti 3.48 1.76 8.30; Ti 3.48 1.76 -8.30; Si 0.09 4.22 8.28; Si 0.09 4.22 -8.28; Ti -4.75 1.77 8.30; Ti -4.75 1.77 -8.30; Si -5.46 -0.67 8.28; Si -5.46 -0.67 -8.28; Ti 5.54 -0.68 8.30; Ti 5.54 -0.68 -8.30; Si -1.35 0.50 10.35; Si -1.35 0.50 -10.35; Ti 1.43 0.50 10.35; Ti 1.43 0.50 -10.35; Ti -0.63 -1.94 10.35; Ti -0.63 -1.94 -10.35; Si 2.15 -1.94 10.35; Si 2.15 -1.94 -10.35; Ti -0.63 2.94 10.35; Ti -0.63 2.94 -10.35; Si 2.15 2.94 10.35; Si 2.15 2.95 -10.35; Si -3.42 -1.97 10.38; Si -3.42 -1.97 -10.38; Si -4.01 0.47 -10.38; Si -4.01 0.47 10.38; Si 4.22 0.47 -10.38; Si 4.22 0.47 10.38; Si 4.81 -1.97 10.38; Si 4.81 -1.97 -10.38; Ti -6.80 0.50 10.35; Ti -6.80 0.50 -10.35; Si 6.88 0.50 -10.35; Si 6.88 0.50 10.35; Si 0.70 -0.78 12.41; Si 0.69 -0.78 -12.41; Si 0.10 1.67 12.41; Si 0.10 1.67 -12.41; Si -1.95 -0.79 12.44; Si -1.95 -0.79 -12.44; Si 0.10 -3.22 12.41; Si 0.10 -3.22 -12.41; Si 2.75 1.65 -12.43; Si 2.75 1.65 12.43; Ti -2.70 1.65 12.49; Ti -2.70 1.65 -12.49; Ti 3.49 -0.79 12.49; Ti 3.49 -0.79 -12.49; Si 0.70 4.11 12.41; Si 0.70 4.11 -12.41; Si 2.75 -3.23 -12.43; Si 2.75 -3.23 12.43; Ti -2.70 -3.23 12.49; Ti -2.70 -3.23 -12.49; Ti -4.74 -0.79 12.49; Ti -4.74 -0.79 -12.49; Si 6.28 -0.79 12.43; Si 6.28 -0.79 -12.43; Ti -0.61 0.39 14.47; Si 2.05 0.39 14.47; Si -1.25 -2.06 14.47; Ti 1.41 -2.06 14.47; Si -1.25 2.83 14.47; Ti 1.41 2.83 14.47; Si -3.32 0.18 14.47; Ti -0.61 -4.50 14.47; Si 4.11 -2.26 14.47; Si -4.12 -2.26 14.47; Si 4.91 0.18 14.47; Si -6.18 0.39 14.47"}, "run_times": ["relaxations with the learned potential PET-MAD, which propose the guest's sites, 3 runs (96 to 168 atoms): 57 to 617 s each on 16 vCPUs (AMD EPYC).", "r²SCAN relaxation in our DFT code, 8 runs (96 to 168 atoms): 70 to 377 s each on 8 vCPUs (AMD EPYC).", "r²SCAN single point, with a search for lower electronic states, in our DFT code, 2 runs (96 atoms): 284 to 387 s each on 8 vCPUs (AMD EPYC).", "PBEsol stresses of the perfect crystal, for its lattice, in our DFT code (6 atoms): 76 s on 16 vCPUs (AMD EPYC).", "PBEsol single point, with a search for lower electronic states, in our DFT code, 2 runs (96 atoms): 183 to 220 s each on 8 vCPUs (AMD EPYC).", "RPBE stresses of the perfect crystal, for its lattice, in our DFT code (6 atoms): 59 s on 16 vCPUs (AMD EPYC).", "RPBE single point, with a search for lower electronic states, in our DFT code, 2 runs (96 atoms): 164 to 217 s each on 8 vCPUs (AMD EPYC, Intel Xeon).", "r²SCAN single point, with a search for lower electronic states, in our DFT code, 4 runs (168 atoms): 30 to 86 s each on one H200.", "r²SCAN single point, with a search for lower electronic states, in our DFT code, 4 runs (168 atoms): 563 to 709 s each on 16 vCPUs (AMD EPYC, Intel Xeon).", "PBEsol single point, with a search for lower electronic states, in our DFT code (168 atoms): 328 s on 16 vCPUs (AMD EPYC).", "PBEsol single point, with a search for lower electronic states, in our DFT code, 4 runs (168 atoms): 18 to 40 s each on one H200.", "RPBE single point, with a search for lower electronic states, in our DFT code, 4 runs (168 atoms): 25 to 44 s each on one H200.", "RPBE single point, with a search for lower electronic states, in our DFT code (168 atoms): 246 s on 16 vCPUs (AMD EPYC).", "r²SCAN relaxation in our DFT code, in which at least one calculation stopped for want of memory, 9 runs: 290 to 755 s each on 8 vCPUs (AMD EPYC).", "r²SCAN relaxation in our DFT code (168 atoms): 1,142 s on 16 vCPUs (AMD EPYC).", "r²SCAN relaxation in our DFT code, 8 runs (168 atoms): 32 to 56 s each on one H200."]}